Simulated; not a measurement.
{"formula": "GaPOS3", "space_group": "P1", "property": "effective masses", "method": {"name": "r²SCAN without spin–orbit coupling or phonons, as the bare bands' conductivity masses, averaged over each edge's carriers at 300 K", "program": "The DFT code and BoltzTraP2 26.3.1", "known_error": "In our tests against HSE06 with spin–orbit coupling, r²SCAN's mean masses were 8% off for the electrons of 12 semiconductors and 13% off for the holes of nine, which were mostly too light."}, "notes": ["A carrier's mass is the harmonic mean over directions.", "The distance to the next band is the least at one k-point, among the states within 0.1 eV of the edge.", "Coordinates of k are in the reciprocal axes of the conventional cell.", "The remaining notes are on the crystal's structure and ground state.", "The gap in r²SCAN is typically 20 to 30% too narrow, by our tests."], "structure": {"cell": {"a": 5.267, "b": 5.681, "c": 5.624, "alpha": 119.63, "beta": 115.01, "gamma": 91.4}, "sites": [["Ga", "1a", 0, 0, 0], ["P", "1a", 0.7671, 0.2409, 0.4839], ["O", "1a", 0.8597, 0.0136, 0.2656], ["S", "1a", 0.1234, 0.5986, 0.7836], ["S", "1a", 0.4222, 0.3528, 0.2632], ["S", "1a", 0.6344, 0.1056, 0.7001]], "relaxed_in": "r²SCAN", "starting_structure": "a calculated one from the Open Quantum Materials Database"}, "values": {"electron_mass_mₑ": 1.0, "electron_masses_by_direction_mₑ": {"at 25° from [101]": 0.68, "at 18° from b": 1.1, "at 6° from [1−1−1]": 1.9}, "electron_density_of_states_mass_mₑ": 2.0, "effective_density_of_conduction_states_at_300_K_per_cm3": 7.3e+19, "conduction_bottom_at": "near k = (0.09, −0.19, 0.53)", "distance_to_the_next_conduction_band_eV": 0.32, "hole_mass_mₑ": 1.8, "hole_masses_by_direction_mₑ": {"at 9° from [01−1]": 1.2, "at 16° from [111]": 1.8, "at 19° from a": 4.1}, "hole_density_of_states_mass_mₑ": 4.2, "effective_density_of_valence_states_at_300_K_per_cm3": 2.1e+20, "valence_top_at": "near k = (0.12, 0.64, −0.37)", "distance_to_the_next_valence_band_eV": 0.3}, "ground_state": {"method": "r²SCAN", "program": "dft", "energy_above_hull_meV_per_atom": 61, "magnetic_order": "none"}, "run_times": {"this_property": ["r²SCAN single point with band energies, 3 runs (6 atoms, 80 k-points): from 8 s (bands at 2 k-points) to 15 s (bands at 226 k-points) on 4 vCPUs (AMD EPYC), summing to 36 s.", "r²SCAN single point with band energies, 3 runs (6 atoms, 80 k-points): from 7 s (bands at 286 k-points) to 8 s (bands at 320 k-points) on 16 vCPUs (AMD EPYC), summing to 22 s.", "BoltzTraP2, band interpolation and Boltzmann transport (6 atoms, 4 bands, 720 irreducible k-points): 19 s on 4 vCPUs (AMD EPYC).", "Together these used 9.5 vCPU-minutes."]}}